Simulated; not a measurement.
{"material": "amorphous Ge₁₁Te₈₉", "family": "selector and phase-change alloys", "design": {"base": "Te", "second": "Ge", "second_percent": 11, "third": null, "third_percent": 0, "fourth": null, "fourth_percent": 0}, "nominal_atomic_percent": {"Ge": 11.0, "Te": 89.0}, "method": "One cell of this glass, which learned potentials quenched from the melt and DFT then relaxed. One cell's values scatter about the glass's. The melts were cooled under a load, which was chosen to bring six trial glasses near their measured densities. So fast a quench leaves more disorder than a real glass has, and the composition may really crystallise or unmix. VASP then calculated the cells in r²SCAN+rVV10 at one k-point, without spin. A cell counts as relaxed if no force is over 0.15 eV/Å. A learned potential proposes how the ions follow a strain or a field, and directions in which it slides are pinned. That can leave one cell's modulus a fifth too high. The moduli are Voigt's averages, an upper bound. Neighbours are counted within 0.4 Å of the sum of their covalent radii but not across four-membered rings, and their means are over the atoms. The mean bond length averages each kind of bond's median. The formation energy is from the elements' crystals and molecules, whose runs had their own cutoff and k-meshes, with no correction. The electrons' responses are plain r²SCAN's. The spectrum is of independent electrons on a finer mesh, with the empty bands raised by HSE06's shift. Tauc's line is fitted where α is 100,000 to 400,000 per cm. The index is at 1550 nm, from that spectrum alone. The index leaves out the defects' absorption, below the Tauc gap or under 0.25 eV in r²SCAN. A nearly gapless cell's index can be a fifth from the others'.", "check_against_measurements": {"summary": "Against measurements on chalcogenide films and glasses, this method's mean error, and its root-mean-square error in a change, were: density 3% low and 4% (32 cases, and 1 with no value); Young's modulus 14% low and 20% (32 cases); index 7% high and 11% (18 cases); dielectric constant κ 4% high and 24% (8 cases, and 2 with no value); Tauc gap 22% low and 29% (27 cases). Over amorphous materials of all sorts, they were 1% high and 2% for 50 bond lengths, and 1% high and 13% for 53 coordination numbers. Between like materials the Tauc gap did no better than predicting no change. There were too few cases to judge dielectric constant κ. No formation energy or thermal conductivity was compared.", "properties": {"density": {"bar": "met", "least_change_taken_as_resolved": "10%"}, "Young's modulus": {"bar": "missed, with an error in a change of 20%, against a bar of 13% and 44% for predicting no change", "least_change_taken_as_resolved": "22%"}, "refractive index": {"bar": "missed, with an error in a change of 11%, against a bar of 3.5% and 22% for predicting no change", "least_change_taken_as_resolved": "13%"}, "mean bond length": {"bar": "missed, with an error in a change of 2.7% among films, against a bar of 2% and 22% for predicting no change", "least_change_taken_as_resolved": "4%"}, "mean coordination number": {"bar": "missed, with an error in a change of 13% (15% among films), against a bar of 10% and 69% for predicting no change", "least_change_taken_as_resolved": "17%"}}, "failed": {"Tauc gap, between like materials": "an error in a change of 29%, against a bar of 9% and 24% for predicting no change"}}, "atoms_in_the_cell": {"Ge": 11, "Te": 89}, "density_g_per_cm3": 5.499, "youngs_modulus_gpa": 18.354, "mean_coordination": 2.46, "mean_bond_length_angstrom": 2.766, "formation_energy_ev_per_atom": 0.104, "bulk_modulus_gpa": 14.969, "shear_modulus_gpa": 7.083, "failures": [], "structure_from_the_learned_potential": {"cubic_cell_side_angstrom": 15.144, "positions_angstrom": {"Ge": [[11.895, 5.106, 8.205], [5.804, 13.575, 0.861], [5.413, 4.745, 11.501], [11.189, 8.256, 10.008], [8.307, 2.472, 0.342], [10.911, 7.935, 3.306], [8.95, 11.804, 14.729], [2.358, 3.156, 6.806], [14.406, 7.731, 7.807], [14.858, 11.002, 9.901], [13.796, 5.462, 2.864]], "Te": [[7.872, 1.234, 9.117], [14.197, 14.996, 0.145], [13.952, 8.147, 10.58], [4.963, 0.62, 1.97], [13.003, 9.345, 3.998], [7.26, 2.919, 11.962], [8.653, 10.634, 1.936], [8.387, 8.346, 8.893], [14.096, 5.396, 11.583], [2.436, 9.126, 7.004], [5.837, 8.368, 10.065], [3.432, 9.124, 0.231], [11.769, 7.512, 7.184], [0.48, 1.45, 7.418], [6.074, 11.996, 8.236], [8.117, 10.33, 12.731], [10.177, 8.303, 0.88], [8.81, 14.18, 10.386], [14.893, 13.689, 9.303], [3.703, 12.492, 14.723], [2.699, 2.119, 0.619], [13.507, 2.48, 12.479], [1.485, 14.8, 1.322], [2.584, 7.805, 10.828], [12.599, 10.252, 13.082], [5.137, 4.844, 8.8], [3.933, 15.065, 5.551], [6.963, 12.815, 3.023], [7.871, 6.677, 5.623], [3.238, 12.784, 7.072], [4.919, 11.515, 12.43], [3.16, 6.358, 0.429], [0.187, 11.086, 1.141], [5.128, 8.185, 6.519], [7.615, 14.001, 14.196], [0.536, 11.46, 12.73], [8.688, 1.741, 2.808], [12.683, 11.17, 1.92], [0.364, 3.563, 14.979], [2.391, 3.342, 4.189], [10.277, 8.579, 12.712], [4.578, 9.209, 2.893], [8.957, 4.966, 0.047], [14.382, 4.317, 8.778], [14.905, 6.038, 5.2], [11.245, 5.361, 3.322], [9.009, 13.385, 6.127], [8.71, 11.142, 8.97], [12.932, 6.486, 14.159], [4.662, 2.11, 7.519], [8.385, 4.966, 9.188], [11.836, 2.034, 10.23], [0.983, 11.335, 3.814], [11.69, 14.426, 10.176], [3.887, 5.621, 4.448], [7.669, 0.619, 6.236], [2.287, 2.335, 10.809], [6.306, 7.017, 12.527], [2.286, 0.088, 12.459], [2.615, 10.34, 9.598], [10.166, 1.164, 14.126], [11.134, 13.679, 4.283], [14.613, 7.229, 1.097], [5.439, 13.807, 10.963], [11.925, 11.11, 10.052], [14.528, 10.403, 7.109], [6.261, 10.593, 5.831], [3.663, 11.778, 3.339], [10.755, 15.046, 1.643], [5.794, 5.643, 0.004], [1.344, 8.681, 13.152], [2.164, 5.183, 8.424], [1.14, 0.149, 5.05], [10.256, 3.459, 6.998], [11.833, 11.19, 7.244], [2.991, 4.365, 12.538], [6.024, 1.857, 14.301], [11.476, 3.701, 14.218], [1.826, 7.607, 4.154], [12.183, 2.674, 5.06], [6.44, 3.574, 3.449], [7.446, 6.043, 2.845], [2.682, 13.917, 9.637], [14.098, 2.965, 2.103], [9.104, 9.019, 4.925], [12.888, 0.121, 5.831], [11.415, 12.584, 14.186], [14.694, 14.349, 12.459], [10.792, 5.381, 10.599]]}}, "structure_relaxed_by_dft": {"cubic_cell_side_angstrom": 15.426, "positions_angstrom": {"Ge": [[12.017, 4.913, 8.563], [5.646, 13.867, 0.672], [5.398, 4.874, 11.447], [11.316, 8.19, 10.118], [8.224, 2.612, 0.204], [11.075, 7.953, 3.344], [8.943, 12.123, 14.956], [2.459, 3.181, 6.941], [14.752, 7.555, 8.469], [15.391, 11.199, 10.014], [14.171, 5.532, 3.077]], "Te": [[7.824, 0.92, 9.229], [14.405, 15.217, 15.098], [13.948, 8.418, 10.972], [4.707, 0.347, 2.157], [12.939, 9.653, 4.17], [7.371, 3.178, 11.982], [8.477, 10.786, 1.77], [8.505, 8.398, 9.336], [14.261, 5.713, 12.396], [2.383, 9.327, 7.461], [5.702, 8.665, 9.225], [3.207, 9.416, 0.309], [12.259, 7.284, 7.469], [0.692, 1.266, 7.191], [6.619, 12.268, 8.59], [8.263, 10.539, 12.912], [10.26, 8.388, 0.962], [9.398, 14.659, 10.736], [0.29, 13.635, 8.976], [3.657, 12.927, 14.601], [2.812, 1.754, 0.689], [13.948, 2.946, 13.407], [1.298, 14.792, 1.055], [2.158, 7.938, 11.446], [12.767, 10.763, 13.164], [5.271, 5.049, 8.791], [4.429, 15.169, 5.834], [6.644, 12.815, 2.815], [7.791, 6.684, 5.758], [3.893, 12.84, 7.278], [5.244, 11.69, 12.667], [3.005, 6.675, 0.162], [15.41, 11.368, 1.227], [5.417, 8.746, 6.344], [7.642, 14.374, 14.506], [0.473, 11.966, 12.826], [8.572, 1.74, 2.632], [12.691, 11.266, 1.908], [0.418, 3.666, 0.022], [2.754, 3.448, 4.336], [10.62, 8.994, 12.903], [4.617, 9.198, 3.04], [8.829, 5.179, 0.025], [14.214, 3.658, 9.418], [15.364, 6.087, 5.338], [11.588, 5.398, 3.326], [9.404, 13.462, 6.394], [9.315, 11.128, 9.272], [13.082, 6.895, 14.691], [4.898, 2.433, 7.789], [8.353, 5.119, 9.563], [11.961, 2.464, 10.951], [0.882, 11.067, 3.848], [12.091, 15.169, 10.305], [4.136, 5.789, 4.552], [7.723, 0.25, 6.438], [2.04, 2.68, 10.72], [6.173, 7.189, 12.433], [2.31, 0.355, 12.388], [2.793, 10.292, 10.07], [10.364, 1.502, 14.38], [11.209, 14.126, 4.418], [14.951, 7.312, 1.322], [6.007, 13.87, 11.035], [12.666, 11.931, 10.121], [14.948, 10.012, 7.376], [6.957, 10.996, 5.938], [3.614, 11.746, 3.441], [10.98, 15.395, 1.203], [5.704, 6.286, 15.003], [1.082, 9.243, 13.655], [1.515, 5.091, 8.442], [1.756, 0.026, 4.97], [10.301, 3.486, 7.184], [11.946, 10.931, 7.635], [3.046, 4.417, 12.593], [6.072, 2.015, 14.268], [11.606, 4.066, 14.851], [1.983, 7.734, 4.292], [12.289, 2.723, 5.358], [6.544, 3.644, 3.178], [8.037, 5.953, 2.806], [3.018, 13.985, 9.701], [14.607, 3.027, 2.361], [9.545, 8.716, 5.386], [13.091, 0.122, 5.862], [11.48, 13.063, 14.68], [15.142, 14.906, 12.301], [10.865, 5.593, 10.904]]}}, "run_times": ["melt and quench on a learned NEP in LAMMPS, and an anneal on PET-MAD-S 1.6, 6 runs (100 atoms): 949 to 1,029 s each on 4 vCPUs (AMD EPYC).", "r²SCAN+rVV10 relaxation in VASP, 6 runs (100 atoms): 738 to 3,631 s each on 16 vCPUs (AMD EPYC, Intel Xeon).", "a step, with no result, 4 runs: 70 to 111 s each on 16 vCPUs (AMD EPYC, Intel Xeon).", "r²SCAN+rVV10 elastic constants in VASP, 6 runs (100 atoms): 1,123 to 2,410 s each on 16 vCPUs (AMD EPYC, Intel Xeon).", "HSE06 levels in VASP, 4 runs (100 atoms): 155 to 273 s each on 16 vCPUs (AMD EPYC, Intel Xeon).", "r²SCAN optical spectrum in VASP, 4 runs (100 atoms): 601 to 811 s each on 16 vCPUs (AMD EPYC, Intel Xeon)."]}